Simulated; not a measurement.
{"formula": "SrSbAsO6", "space_group": "P312", "property": "second-order optical susceptibility", "method": {"name": "r²SCAN perturbation theory to third order, for the electrons at low frequency with the ions held", "program": "The DFT code, with our own scripts for the figures over directions", "known_error": "In our tests on 17 crystals with gaps over 1.5 eV in r²SCAN, a main entry was typically 15% from the one measured with infrared light and at worst 3 times it, in NaNO₂, and small entries were far rougher."}, "notes": ["The response has local fields but no excitons, and keeps r²SCAN's own gap, which is about 3.9 eV on its k-mesh, though a mesh can miss the band edges.", "d is half of χ⁽²⁾, in Voigt's notation with x along a and z along c. Symmetry, and Kleinman's at low frequency, gives the entries that aren't listed, and all change sign in the inverted crystal.", "A powder's d is Kurtz and Perry's root mean square over orientations, which ignores phase matching. The largest d is a size, without its sign.", "Miller's ratio is the powder's d over the cube of the mean linear susceptibility.", "A direction in square brackets is a lattice vector's.", "The values leave out spin–orbit coupling.", "The remaining notes are on the crystal's structure and ground state.", "The gap in r²SCAN is typically 20 to 30% too narrow, by our tests."], "structure": {"cell": {"a": 5.088, "c": 5.422}, "sites": [["Sr", "1a", 0, 0, 0], ["Sb", "1d", "1/3", "2/3", 0.5], ["As", "1f", "2/3", "1/3", 0.5], ["O", "6l", 0.3896, 0.0204, 0.3031]], "relaxed_in": "r²SCAN", "starting_structure": "a calculated one from the Alexandria database"}, "values": {"powder_d_pm_per_V": 0.89, "largest_d_with_pump_and_harmonic_polarised_alike_pm_per_V": 1.29, "light_polarised_for_that_d": "along [1 −1 0]", "d_pm_per_V": {"d22": 1.29}, "refractive_indices_for_light_polarised": {"across c": 1.862, "along c": 1.693}, "miller_ratio_pm_per_V": 0.076}, "ground_state": {"method": "r²SCAN", "program": "dft", "energy_above_hull_meV_per_atom": 17, "magnetic_order": "none"}, "run_times": {"this_property": ["r²SCAN DFPT Raman tensors and χ⁽²⁾ with their ground state (9 atoms, 3×3×3 k-mesh, 180-point k-mesh for the density and further k-points of its own for the field's response): 63 s on 16 vCPUs (Intel Xeon)."]}}